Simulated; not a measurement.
{"formula": "Y8GeTe4Se3", "space_group": "R-3m", "property": "band gap", "method": {"name": "HSE06, without phonons or spin–orbit coupling, but for the values that name the coupling", "program": "dft", "known_error": "In our tests HSE06 closed several narrow gaps, of up to 0.3 eV, and an optical one of 0.75 eV. A zero can also be false where the real crystal has a lower symmetry."}, "notes": ["The calculation keeps the crystal's symmetry, so it could miss a gap that needs orbitals or charges to order, or atoms to pair."], "structure": {"cell": {"a": 8.354, "c": 21.082}, "sites": [["Y", "6c", 0, 0, 0.2612], ["Y", "18h", 0.1633, 0.8367, 0.0723], ["Ge", "3a", 0, 0, 0], ["Te", "3b", 0, 0, 0.5], ["Te", "9d", 0.5, 0, 0.5], ["Se", "9e", 0.5, 0, 0]], "relaxed_in": "r²SCAN+rVV10", "starting_structure": "a calculated one from the Alexandria database"}, "values": {"band_gap_eV": 0.0, "band_gap_with_spin_orbit_eV": 0.0}, "ground_state": {"method": "r²SCAN+rVV10", "program": "dft", "energy_above_hull_meV_per_atom": 13, "band_gap_eV": 0.0, "band_gap_with_spin_orbit_eV": 0.0, "magnetic_order": "none"}, "notes_on_the_results": {"notes": ["When HSE06 is made self-consistent with spin–orbit coupling, there is still no gap."]}, "run_times": {"this_property": ["HSE06 single point with band energies (16 atoms, 50 k-points, bands at 8 k-points): 75 s on 16 vCPUs (AMD EPYC).", "r²SCAN+SOC single point with band energies (16 atoms, 4×4×4 k-mesh, with a search for the band edges over many further k-points): 24 s on 16 vCPUs (AMD EPYC).", "HSE06+SOC single point with band energies (16 atoms, 50 k-points, bands at 4 k-points): 9.3 min on 16 vCPUs (AMD EPYC).", "r²SCAN single point (16 atoms, 3×3×3 k-mesh): 7 s on 4 vCPUs (AMD EPYC).", "r²SCAN single point (16 atoms, 6×6×6 k-mesh): 12 s on 16 vCPUs (AMD EPYC).", "r²SCAN single point with band energies (16 atoms, 5×5×5 k-mesh, bands at 65 k-points): 15 s on 16 vCPUs (AMD EPYC).", "Together these used 3.0 vCPU-hours."]}}